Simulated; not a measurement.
{"step": "Mo(N(CH3)2)2(NH)* → Mo(N(CH3)2)2* + NH*", "face": "β-Mo₂N(001)", "about": "Part of a network of reactions for the thermal atomic layer deposition of Mo2N on itself. The slab was cut from the crystal at rev-vdW-DF2's lattice (a = 4.244, c = 7.987 Å), and is 10.3 Å thick, with its lowest 67% of atoms held and Mo and N outermost. In rev-vdW-DF2 it had the lowest surface energy of 12 endings with the film's own formula, of 8 low-index faces that aren't polar, each in its smallest cell. In rev-vdW-DF2's tests of this slab with Cl, CO and an adatom, a finer k-mesh than the energies' moved an energy of adsorption by up to 0.03 eV (1.3%), a wider cell (where the site was the same) by 0.01 eV (0.4%), and more held layers by 0.01 eV (0.6%), where the percentages are of those energies' mean size. In rev-vdW-DF2 3.5% of the bulk crystal's phonon modes are imaginary, down to 125i cm⁻¹, so it may distort, though this slab didn't. By that functional's static energies this ending would take up more N wherever the film is stable, so a lone fragment here binds to a face that would probably be partly covered. Vibrations are taken on a rigid slab, so by the reduced mass the stretch of a bond to one of its N, other than H's, can be a quarter or more too low. The film is taken to be this form of the crystal, though it may grow in another, or be amorphous.", "method": "Plane-wave PAW DFT in our DFT code. rev-vdW-DF2 made the structures and vibrations, from starts that learned potentials proposed, and r²SCAN+rVV10, optB88-vdW and RPBE are single points on those structures. optB88-vdW is close kin to rev-vdW-DF2, so their agreement shows little, and RPBE has no dispersion, so it binds large fragments too weakly. A star marks what is adsorbed. Each fragment is alone in its cell on a clean face, where a film that grows is crowded and rough. Energies are electronic, with no zero-point energy unless they say so. The slab is Mo72N36, with its lowest 72 atoms held, in a cell of 1.08 nm² by 27.5 Å, with a dipole correction. Its k-mesh is 2×2 shifted for structures and 3×3 shifted for energies, which are extrapolated from a Gaussian smearing of 0.2 eV. Each energy had a search for lower electronic states. rev-vdW-DF2's also tested for a magnet, and the other methods have spin only where it found one. Wavenumbers are with the slab held still, so by the reduced mass the stretch of a bond to one of its atoms is too low, by up to about half where that atom is much the lighter. Reactants and products are each at their lowest found, and apart, from runs that aren't among those timed here. Atoms count as bonded within 1.22 times the sum of their covalent radii plus 0.1 Å, and hollows of different stacking aren't told apart.", "search": "The learned potential PET-MAD began 18 scans and 40 guesses with the bonds half made, and refined the lowest, which it also tried at 24 other places. Another learned potential climbed from 32 copies of the lowest tops. DFT tried 3 of the lowest paths, and a lower one may exist. Moves between sites and conformers are taken to be faster than the step. One calculator jumped between all these structures, which is the likely cause of any warning on its trajectory's energy.", "known_errors": ["Against 15 barriers of small molecules on Ru, Rh, Ir and NiAl, derived from measurements (three are those of functionals that match molecular beams, one of them RPBE), the mean absolute error was 0.41 eV (46% of the mean size) in rev-vdW-DF2, 0.50 (55%) in r²SCAN+rVV10, 0.35 (39%) in optB88-vdW and 0.16 (18%) in RPBE. On average rev-vdW-DF2 put the 7 from the gas 0.56 eV (77%) too low, the 5 splittings on the surface 0.29 eV (31%) too low and the 3 recombinations 0.28 eV (22%) too high. In rev-vdW-DF2, 29 differences between them of over 0.2 eV (0.87 on average) were 58% off, and 86% had the right sign. So rev-vdW-DF2 missed our pass mark (0.2 eV and 25%, with differences under 50% off and 85% right in sign). RPBE met it. Trends between faces are barely tested. No measured case had a halogen, a precursor or a large ligand, or was on Mo or a silicide.", "In all 26 whole reactions that were checked against tabulated enthalpies (of metal halides, carbonyls and RuO₄), all four methods put the way from the gaseous precursor to the film too far uphill, by a mean 1.6 to 1.9 eV a molecule (47% to 57% of the mean size). Their spread doesn't show this error, and how it's shared among the steps is unknown.", "A random 162 steps were searched again on PET-MAD alone, about three times as hard and from another seed. In rev-vdW-DF2 its top was over 0.1 eV lower (about 14% of a typical barrier) in 24, and that much higher in 11. Only 10 of the lower ones were converged saddles that lead to the products, and those were at most 0.5 eV lower.", "As a test of the program alone, VASP made r²SCAN+rVV10 single points on the same structures for 1099 steps of smaller fragments without spin. Its barriers differed from our DFT code's by a mean 0.004 eV (0.6% of their mean size), and by at most 0.03."], "outcome": "The top is a saddle that was converged on DFT's forces, with a negative curvature along its mode. DFT relaxations from its two sides gave the structures before and after it. Those could stop at 0.05 eV/Å, so either may be a shelf and no true minimum.", "top_above_the_reactants_eV": {"rev-vdW-DF2": 1.17, "r²SCAN+rVV10": 1.31, "optB88-vdW": 1.09, "RPBE": 1.05, "range": "0.26 eV, 23% of their mean size (0.22 eV without RPBE)"}, "reaction_energy_eV": {"rev-vdW-DF2": -0.21, "r²SCAN+rVV10": 0.0, "optB88-vdW": -0.24, "RPBE": -0.23, "range": "0.24 eV, 141% of their mean size (0.24 eV without RPBE)", "signs": "too near zero to tell"}, "rates": {"about": "By transition-state theory, at kT/h over the highest in free energy of the top and the two sides, with no tunnelling, diffusion or count of equivalent paths. Where two fragments meet, a constant is per site, and is to be multiplied by both coverages. The adsorbate's atoms vibrate harmonically on a rigid slab, with imaginary modes and those under 50 cm⁻¹ raised to that, which understates the entropy of what is loosely bound.", "°C": [200, 300, 400], "forward": {"rev-vdW-DF2_zero_point_change_to_the_top_eV": -0.04, "rev-vdW-DF2_prefactor_over_the_top_at_300_°C_per_s": "1.9e+13", "log10_rate_constant_per_s": {"rev-vdW-DF2": [1.1, 3.3, 4.9], "r²SCAN+rVV10": [-0.4, 2.1, 3.8], "optB88-vdW": [2.0, 4.1, 5.5], "RPBE": [2.4, 4.3, 5.7], "range": [2.8, 2.2, 1.9], "range_without_RPBE": [2.4, 2.0, 1.7]}}, "backward": {"rev-vdW-DF2_zero_point_change_to_the_top_eV": -0.02, "rev-vdW-DF2_prefactor_over_the_top_at_300_°C_per_s": "6.2e+12", "log10_rate_constant_per_s": {"rev-vdW-DF2": [-1.7, 0.9, 2.7], "r²SCAN+rVV10": [-1.0, 1.5, 3.2], "optB88-vdW": [-1.1, 1.4, 3.1], "RPBE": [-0.6, 1.7, 3.4], "range": [1.1, 0.8, 0.7], "range_without_RPBE": [0.7, 0.6, 0.5]}}}, "in_rev-vdW-DF2": {"apart": {"Mo(N(CH3)2)2(NH)*": "Mo to 4 Mo and 1 N; N to 1 Mo (×2); N to 2 Mo", "Mo(N(CH3)2)2*": "Mo to 4 Mo; N to 1 Mo (×2)", "NH*": "N to 4 Mo"}, "along_the_path": {"before": {"eV_against_the_top_on_the_structures_mesh": -1.05, "parting_Mo1–N20_Å": 1.86, "bonded": "Mo to 4 Mo; N to 1 Mo (×3)"}, "top": {"eV_against_the_top_on_the_structures_mesh": 0.0, "parting_Mo1–N20_Å": 3.18, "bonded": "Mo to 4 Mo; N to 1 Mo (×3)"}, "after": {"eV_against_the_top_on_the_structures_mesh": -1.04, "parting_Mo1–N20_Å": 4.59, "bonded": "Mo to 4 Mo; N to 1 Mo (×2); N to 4 Mo"}}, "at_the_top": {"bonds_to_the_slab_Å": {"Mo1–Mo(s)": [2.3, 2.79, 2.79, 2.95], "N6–Mo(s)": [2.22], "N15–Mo(s)": [2.22], "N20–Mo(s)": [1.79]}, "own_bonds_Å": {"Mo1–N6": 2.13, "C2–N6": 1.47, "N6–C7": 1.48, "Mo1–N15": 2.14, "C11–N15": 1.48, "N15–C16": 1.47}, "bader_charge_e": -1.1, "bader_charges_e": {"Mo1": 0.69, "C2": 0.29, "N6": -1.1, "C7": 0.29, "C11": 0.29, "N15": -1.1, "C16": 0.29, "N20": -1.1}, "work_function_eV": {"clean": 4.15, "with_it": 3.3}, "d_band_centre_of_the_bonded_atoms_when_clean_eV": -0.3, "largest_move_of_a_slab_atom_Å": 0.37, "wavenumbers_cm-1": "67i 86 107 114 125 137 151 169 176 213 216 237 241 272 283 289 300 305 309 365 426 440 476 515 519 738 900 907 1005 1009 1060 1066 1097 1098 1113 1118 1196 1198 1367 1368 1393 1396 1416 1420 1425 1426 1435 1439 1443 1443 2816 2833 2852 2869 2892 2897 2898 2917 3016 3030 3045 3054 3440", "structure_Å": "Mo1 0.00 0.00 1.62; C2 0.84 -2.73 2.79; H3 0.67 -2.44 3.85; H4 1.59 -3.55 2.80; H5 -0.10 -3.11 2.37; N6 1.36 -1.59 2.01; C7 2.65 -1.22 2.62; H8 3.04 -0.29 2.19; H9 3.40 -2.03 2.48; H10 2.53 -1.08 3.72; C11 -2.79 0.79 2.76; H12 -3.65 1.49 2.67; H13 -2.55 0.70 3.83; H14 -3.09 -0.19 2.38; N15 -1.63 1.32 2.01; C16 -1.32 2.63 2.61; H17 -2.16 3.33 2.45; H18 -1.17 2.53 3.70; H19 -0.41 3.06 2.17; N20 -2.24 -2.26 1.67; H21 -2.51 -2.55 2.61; Mo(s) -1.74 -1.77 0.02; Mo(s) 1.13 1.13 -0.05; Mo(s) -1.75 1.17 -0.20; Mo(s) 1.21 -1.75 -0.20"}}, "run_times": ["a search for a fragment's poses with the learned potential PET-MAD (129 atoms): 1,363 s on 16 vCPUs (Intel Xeon).", "a search for a step's saddles with the learned potential PET-MAD (129 atoms): 2,370 s on 16 vCPUs (AMD EPYC).", "rev-vdW-DF2 search for a saddle and its ends in our DFT code, with the learned potential PET-MAD choosing the steps (129 atoms): 6,869 s on 16 vCPUs (AMD EPYC).", "rev-vdW-DF2 relaxation of a slab in our DFT code (108 atoms): 56 s on 16 vCPUs (AMD EPYC).", "rev-vdW-DF2 single point on a slab in our DFT code, with a search for lower electronic states, 3 runs (108 to 129 atoms): 31 to 1,487 s each on 16 vCPUs (AMD EPYC, Intel Xeon).", "r²SCAN+rVV10 single point on a slab in our DFT code, with a search for lower electronic states, 2 runs (108 to 129 atoms): 227 to 343 s each on 16 vCPUs (AMD EPYC).", "optB88-vdW single point on a slab in our DFT code, with a search for lower electronic states, 2 runs (108 to 129 atoms): 95 to 130 s each on 16 vCPUs (Intel Xeon).", "RPBE single point on a slab in our DFT code, with a search for lower electronic states, 2 runs (108 to 129 atoms): 66 to 122 s each on 16 vCPUs (AMD EPYC, Intel Xeon).", "searches for saddles and their ends with a learned potential, and not DFT (129 atoms): 23 s on one shared H100.", "rev-vdW-DF2 force constants of an adsorbate by finite differences in our DFT code, 4 runs (129 atoms): 718 to 4,012 s each on 16 vCPUs (AMD EPYC, Intel Xeon)."]}